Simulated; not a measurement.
{"formula": "SrMg2Zn3", "space_group": "Cmcm", "property": "orbital make-up of the electronic states", "method": {"name": "r²SCAN, with Löwdin's projections of the states", "program": "our DFT code", "known_error": "In our tests on 61 crystals, our DFT code and VASP agreed within 0.05 eV on a centre and 1 point on a share nine times in ten, but another choice of orbitals often changes a share by 10 to 60% of itself, and typically moves a centre by 0.1 eV, or by 0.3 for an early metal's d and 0.7 for a metal's p."}, "notes": ["Our DFT code projects the states on free atoms' orbitals, made orthogonal by Löwdin's method, and our own script averages over energy, so counts and shares are approximate.", "A shell's centre is the mean energy of the middle 80% of its filled states, over all its element's atoms, and its marks are the means around their 10% and 90% points. Its count includes its share of the bonds, so a formally empty shell has one too.", "In our tests against measurement (in arXiv:1505.05245 and arXiv:2007.11150), r²SCAN put the d states of Zn and Cd 1.6 to 3.2 eV too high.", "Energies are from the Fermi level, and states are counted down to −17 eV. A shell may have gaps between its marks, so its centre is a mean and needn't be a level. Weight in a distant band can pull a mark far out, and the centre too.", "Densities of states are of both spins, and are converged to about 5%, except beside narrow peaks and in dips. Those at the Fermi level are averaged over about 0.1 eV, so beside a steep edge they take in its tail.", "The empty d shell of Sr is projected on for the shares, and not for the counts.", "The d shell of Sr is wide enough to take in part of the neighbours' states, so its weight at the Fermi level can be too high."], "caution": "Some of these results are doubtful; see the notes after them.", "values": {"filled_shells": {"Zn 3d": {"electrons_per_atom": 10.0, "centre_eV": -7.41, "lower_mark_eV": -7.8, "upper_mark_eV": -7.1}}, "states_at_the_fermi_level_per_eV_per_atom": 0.41, "mean_states_per_eV_per_atom_in_ranges_from_the_fermi_level": {"−1.5 to 0 eV": 0.43, "−0.3 to 0 eV": 0.43, "0 to 0.3 eV": 0.4, "0 to 1.5 eV": 0.39}, "shares_at_the_fermi_level_percent": {"Sr 4d": 29, "Zn 3d": 1, "the rest": 71}, "states_at_the_fermi_level_per_eV_per_atom_of_its_element": {"Sr 4d": 0.7, "Zn 3d": 0.004}}, "structure": {"cell": {"a": 10.795, "b": 8.35, "c": 5.976}, "sites": [["Sr", "4c", 0, 0.1775, 0.25], ["Mg", "8e", 0.2924, 0, 0], ["Zn", "4c", 0, 0.5793, 0.25], ["Zn", "8g", 0.1598, 0.7894, 0.25]], "relaxed_in": "r²SCAN", "starting_structure": "a calculated one from the Alexandria database"}, "ground_state": {"method": "r²SCAN", "program": "our DFT code", "energy_above_hull_meV_per_atom": 32, "magnetic_order": "none"}, "notes_on_the_results": {"notes": ["Within 1.5 eV of the Fermi level the density of states, per eV and atom and averaged over about 0.1 eV, is highest (0.51) at −0.55 eV. Within 1.5 eV of the Fermi level it is lowest (0.30) at +0.40 eV.", "The rest of the states lies in shells that aren't named, such as most elements' outer s, or in no orbital, as between the atoms. At the Fermi level it is so large that the named shells are a poor description. Most metals' empty p shells aren't projected on, so their neighbours' counts and shares take in part of that weight."]}, "run_times": {"this_property": ["Our DFT code, r²SCAN single point with density of states, 2 runs (12 atoms, 6×6×6 k-mesh, 1,100-point k-mesh for the density of states): 30 to 32 s each on 16 vCPUs (AMD EPYC).", "Of these, the runs added for the analysis of the shells (methods run: r²SCAN) used 8.0 vCPU-minutes.", "Of these, the runs added for the analysis of the Fermi level (methods run: r²SCAN) used 8.5 vCPU-minutes.", "A calculation may also rest on runs that weren't added for it."]}}